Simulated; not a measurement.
{"formula": "Ge4TeSe3", "space_group": "Pmn2_1", "property": "a calculation that gave no result", "of": {"calculation": "band gap's change with temperature"}, "method": {"name": "the non-adiabatic theory of Allen, Heine and Cardona, with r²SCAN's electrons and harmonic phonons from displaced atoms in a supercell", "program": "VASP 6.6.1, and our DFT code for the ground state and the response to a field"}, "notes": ["The remaining notes are on the crystal's structure and ground state.", "Without spin–orbit coupling, a narrow gap in r²SCAN+rVV10 of a compound of Sb, Te, Hg or Tl can be too wide as well as too narrow."], "structure": {"cell": {"a": 11.43, "b": 5.817, "c": 5.823}, "sites": [["Ge", "2a", 0, 0.2087, 0], ["Ge", "2a", 0, 0.7597, 0.4687], ["Ge", "4b", 0.2452, 0.712, 0.9689], ["Te", "2a", 0, 0.2449, 0.5223], ["Se", "2a", 0, 0.7632, 0.0276], ["Se", "4b", 0.2495, 0.2698, 0.0242]], "relaxed_in": "r²SCAN+rVV10", "starting_structure": "a calculated one from the Alexandria database"}, "ground_state": {"method": "r²SCAN+rVV10", "program": "our DFT code", "energy_above_hull_meV_per_atom": 69, "magnetic_order": "none"}, "notes_on_the_results": {"notes": ["In r²SCAN it has an imaginary phonon, of 6i meV, away from Γ, so there are no harmonic vibrations to average over. So soft a mode depends on the functional and the meshes, and needn't mean that the crystal distorts. That phonon's wave vector is (0, 0.5, 0), in the reciprocal axes of the cell that is given.", "The vibrations are calculated without rVV10, in the cell that was relaxed with it, so this may come from the calculation and not from the crystal."]}, "run_times": {"this_calculation": ["Our DFT code, r²SCAN single point (16 atoms, 100 k-points): 40 s on 4 vCPUs (Intel Xeon 6975P-C).", "Our DFT code, r²SCAN DFPT permittivity and Born charges with their ground state (16 atoms, 100 k-points, 800-point k-mesh for the density and further k-points of its own for the field's response): 52 s on one H100 GPU.", "The learned potential PET-OMAD, relaxation, and quasi-harmonic phonons in supercells (16-atom unit cell): 2.6 min on 4 vCPUs (AMD EPYC).", "The learned potential PET-MAD, relaxation, and quasi-harmonic phonons in supercells (16-atom unit cell): 3.1 min on 4 vCPUs (AMD EPYC)."]}}